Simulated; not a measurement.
{"formula": "V3IrPt2", "space_group": "P4/mmm", "property": "relaxed structure and formation energy", "method": {"name": "r²SCAN", "program": "dft", "known_error": "On magnetic metals in our tests, it missed measured formation enthalpies by 0.08 eV per atom and volumes by 2% on average. Its competing phases and elements may have used any of our builds. Put on one zero, their energies agreed within 0.13 meV per atom in nine of ten, but about one magnetic run in fifty ended in another state."}, "notes": ["A learned potential took the relaxation's first steps, and DFT finished it. No distortion of lower symmetry was looked for, except any that an order of spins or orbitals brings, so the crystal may be unstable against one.", "The values with spin–orbit coupling rest on a further run, with no atom moved and the spins started along c. All the others leave it out.", "The hull is built from a list of measured and predicted phases of these elements, in the same method. Most of those were relaxed by a learned potential and then loosely by DFT, which in a few left the potential's cell as it was.", "In our tests the cohesive energies of 22 transition metals missed by 0.4 eV per atom on average, and a compound carries its elements' errors in proportion.", "The states at the Fermi level are averaged over about 0.1 eV.", "A label such as V1 counts that element's sites, in the structure's order.", "The formation energy is relative to bcc V, fcc Ir and fcc Pt.", "r²SCAN can give a metal moments that are too large, or that the real one lacks, and can choose the wrong order."], "structure": {"cell": {"a": 2.718, "c": 11.405}, "sites": [["V", "1a", 0, 0, 0], ["V", "2g", 0, 0, 0.34], ["Ir", "1d", 0.5, 0.5, 0.5], ["Pt", "2h", 0.5, 0.5, 0.1678]], "relaxed_in": "r²SCAN", "before_relaxation": {"source": "a calculated one from the Alexandria database", "space_group": "P4/mmm", "cell": {"a": 2.719, "c": 11.521}, "sites": [["V", "1a", 0, 0, 0], ["V", "2g", 0, 0, 0.3399], ["Ir", "1d", 0.5, 0.5, 0.5], ["Pt", "2h", 0.5, 0.5, 0.1671]]}}, "values": {"formation_energy_eV_per_atom": -0.613, "energy_above_hull_meV_per_atom": 41, "cohesive_energy_eV_per_atom": 6.03, "band_gap_eV": 0.0, "states_at_fermi_level_per_eV_per_atom": 0.67, "unenhanced_sommerfeld_coefficient_mJ_per_K2_per_mol_of_atoms": 1.57, "density_g_per_cm3": 14.49, "volume_Å3_per_atom": 14.04, "magnetic_order": "antiferromagnetic", "kind_of_order_is_decided_in_this_method": true, "net_moment_μB_per_formula_unit": 0.0, "formation_energy_with_spin_orbit_eV_per_atom": -0.61, "band_gap_with_spin_orbit_eV": 0.0, "states_at_fermi_level_with_spin_orbit_per_eV_per_atom": 0.69, "dimensions_of_bonding": 3, "is_polar": false, "nearest_neighbours_Å": {"V–Ir": 2.65, "V–Pt": 2.71}, "neighbours": {"V1": "8 Pt at 2.71 Å and 4 V at 2.72 Å [cuboctahedron]", "V2": "4 Ir at 2.65 Å, 4 V at 2.72 Å and 4 Pt at 2.75 Å [cuboctahedron]", "Ir": "8 V at 2.65 Å and 4 Ir at 2.72 Å [cuboctahedron]", "Pt": "8 V (4 at 2.71 and 4 at 2.75 Å) and 4 Pt at 2.72 Å [cuboctahedron]"}, "shortest_distances_of_other_pairs_Å": {"Ir–Pt": 3.79}, "lowest_mixture_of_other_formulas": [{"formula": "VPt", "space_group": "Pmma", "share_of_atoms": 0.667, "formation_energy_eV_per_atom": -0.678, "structure_is_from": "the Materials Project"}, {"formula": "VIr", "space_group": "Cmmm", "share_of_atoms": 0.333, "formation_energy_eV_per_atom": -0.605, "structure_is_from": "the Materials Project"}], "energy_above_that_mixture_meV_per_atom": 41}, "notes_on_the_results": {"notes": ["Another structure of this formula, one from Alexandria in space group Imma, lies 9 meV per atom below the crystal. That structure has a formation energy of −0.622 eV per atom and 14.0 Å³ per atom, and is listed with 12 atoms in its primitive cell. On its own mesh of k-points, that structure's gap is zero in r²SCAN."]}, "run_times": {"relaxation_and_ground_state": ["The learned potential PET-OMat, first guess at the structure, which DFT may not use (6 atoms): 9 s on 4 vCPUs (AMD EPYC).", "r²SCAN single point, 16 runs: from 8 s (6 atoms, 98 k-points, spin-polarised) to 51 s (12 atoms, 256 k-points, spin-polarised, light settings) on 4 vCPUs (AMD EPYC), summing to 7.2 min.", "r²SCAN single point (12 atoms, 486 k-points, spin-polarised): 16 s on 16 vCPUs (AMD EPYC).", "r²SCAN relaxation, 6 runs (spin-polarised): from 10 s (6 atoms, 484 k-points, 5 steps) to 22 s (12 atoms, 486 k-points, 4 steps) on 16 vCPUs, summing to 88 s.", "r²SCAN single point with band energies (12 atoms, 486 k-points, bands at 126 k-points, spin-polarised): 26 s on 16 vCPUs (Intel Xeon).", "r²SCAN single point with density of states (12 atoms, 128 k-points, 1,024-point k-mesh for the density of states, spin-polarised): 16 s on 16 vCPUs (AMD EPYC).", "r²SCAN+SOC single point with density of states (12 atoms, 128 k-points, 1,024-point k-mesh for the density of states): 52 s on 16 vCPUs (AMD EPYC).", "Together these used 82 vCPU-minutes."]}}